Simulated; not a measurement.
{"material": "amorphous Al₀.₉Nb₀.₁O₁.₆ on monolayer MoS₂", "family": "amorphous insulators on monolayer channels", "design": {"channel": "MoS2", "host": "Al", "guest": "Nb", "share": 0.1, "nitrogen": 0}, "what": "one periodic stack of amorphous Al₀.₉Nb₀.₁O₁.₆ and monolayer MoS₂, with two interfaces", "formula": "Al45Mo12Nb5H8O84S24", "method": "A stack is periodic, with one perfect trigonal prismatic sheet of 12 formula units between the two faces of a film of the insulator. The film was melted and quenched alone by the learned potential PET-MAD, with every mass set to 25 u, and four hydrogens on each face, which extra anions balance (two H₂O in an oxide). Restraints kept it within 21 Å, the anions apart, and each hydrogen on an anion near its face. That potential, with D3's dispersion, laid the sheet on the film and set the stack's height. Then r²SCAN+rVV10 relaxed its atoms for up to about eight steps at Γ, and r²SCAN at one other k-point lined up the sheet and the film's middle by the potentials at their atoms. The insulator's edges are medians over 6 cells of the glass alone, which PET-MAD quenched and r²SCAN relaxed. They are from PBE0 with 1/ε∞ of exact exchange, in one snapshot of PET-MAD's zero-point and 300 K vibrations. The sheet is cut from the 2H crystal, as r²SCAN+rVV10 relaxes that. Its edges are the free sheet's in HSE06, each moved as spin–orbit coupling moves r²SCAN's. The code is our DFT code, but for the crystal, the spin–orbit shifts and the glass's ε∞, which are VASP's.", "check_against_measurements": {"summary": "This method failed its check, against 20 barriers for holes by photoemission on MoS₂ and WS₂ of one or more layers. A change of insulator was 1.31 eV off (root mean square), where 0.5 was allowed and predicting no change gives 1.28. The values were 1.0 eV off, and the worst, one each of TiO₂ and ZnO, 2.5 eV. Three changes of channel on silica were 0.95 eV off, against 0.57. Six conduction edges by internal photoemission were from 0.4 eV too low to 1.4 eV too high. These figures are from before hydrogen was tethered to the anions in the melt. The channel's gap, which the barrier for electrons subtracts, is unchecked, as are the density, the permittivity and the bonds.", "properties": {}}, "caveats": ["The barriers rest on the dipoles of the film's faces, which the potential and the assumed amount of hydrogen set, and the standard errors leave that out. The potential feels no long-range field, and nothing keeps a film unpolarised. So a stack's barriers are for the film's middle, between faces whose own can differ by 2 eV. An insulator that is grown on a sheet may meet it quite differently, and its screening of the sheet's gap isn't included.", "A stack has a gap if r²SCAN gives it over 0.3 eV at its one k-point. The others are averaged in, and the mean is unsound if they are the majority.", "By our own rule, a cell is partly crystallised if its cations' strongest Bragg peak is over half a perfect crystal's. Glassy ones have 0.15 to 0.4 of it, and some lie between.", "The hybrid's gaps of these glasses can miss those of real films by about 2 eV either way. Silica's is 9.9 eV against a measured 8.9 (Afanas'ev and Stesmans, 2000).", "The quick quench leaves defects in some films, such as molecules of water, or silicon with under four anions."], "against_photoemission": "This very pair wasn't compared. In the check's Al₂O₃ on monolayer MoS₂, the insulator's conduction edge over the channel's valence edge is 0.31 eV above one group's measured value, and the barrier for holes is 0.61 eV below one group's measured value. In the check's Al₂O₃ on multilayer MoS₂, the barrier for holes is within 0.1 eV of the median of 2 series of measurements (whose values span 0.0 eV). This design may miss by another amount.", "this_stack": {"electron_barrier_ev": 1.428, "hole_barrier_ev": 3.407, "r2scan_gap_at_one_k_point_ev": 1.517}, "mean_of_all_stacks": {"electron_barrier_ev": 1.982, "hole_barrier_ev": 2.853, "percent_with_a_gap": 100.0}, "partly_crystallised": false, "strongest_bragg_peak_of_the_cations": 0.204, "closest_pair_across_without_hydrogen": {"atoms": "S–O", "angstrom": 2.91}, "hydrogens_on_no_anion": 0, "oxygens_with_two_or_more_hydrogens": 1, "quench_ps": 13.8, "structure_from_learned_potential": {"lattice_angstrom": [[11.0, 0.0, 0.0], [-5.5, 9.526, 0.0], [0.0, 0.0, 26.374]], "sites_fractional": [["Mo", 0.1588, 0.6547, 0.0603], ["S", 0.8224, 0.3179, 0.0021], ["S", 0.8242, 0.3208, 0.1196], ["Mo", 0.3247, 0.9871, 0.0605], ["S", 0.9922, 0.6542, 0.0012], ["S", 0.9917, 0.6547, 0.119], ["Mo", 0.1567, 0.1527, 0.0599], ["S", 0.8252, 0.8215, 0.0014], ["S", 0.8254, 0.821, 0.1191], ["Mo", 0.3254, 0.4866, 0.0608], ["S", 0.99, 0.1538, 0.0013], ["S", 0.9912, 0.1534, 0.1194], ["Mo", 0.4918, 0.8208, 0.0605], ["S", 0.1591, 0.4871, 0.0024], ["S", 0.1582, 0.4875, 0.1194], ["Mo", 0.4904, 0.3192, 0.0605], ["S", 0.1585, 0.987, 0.0011], ["S", 0.1577, 0.9874, 0.119], ["Mo", 0.6588, 0.6544, 0.0602], ["S", 0.3244, 0.3203, 0.0015], ["S", 0.3221, 0.3179, 0.1189], ["Mo", 0.8244, 0.9873, 0.0605], ["S", 0.4916, 0.6541, 0.0017], ["S", 0.4923, 0.6541, 0.1195], ["Mo", 0.6567, 0.1527, 0.0611], ["S", 0.3256, 0.821, 0.0016], ["S", 0.325, 0.8208, 0.119], ["Mo", 0.8253, 0.4868, 0.06], ["S", 0.4915, 0.1532, 0.0018], ["S", 0.4901, 0.1537, 0.1198], ["Mo", 0.9919, 0.8211, 0.0601], ["S", 0.6579, 0.4868, 0.0013], ["S", 0.6593, 0.4875, 0.1185], ["Mo", 0.9902, 0.3193, 0.0606], ["S", 0.6578, 0.9875, 0.0018], ["S", 0.658, 0.9867, 0.1197], ["O", 0.2494, 0.6841, 0.6378], ["O", 0.6376, 0.0137, 0.267], ["O", 0.9108, 0.92, 0.721], ["Al", 0.9465, 0.0028, 0.3759], ["Al", 0.7447, 0.316, 0.7545], ["Al", 0.9292, 0.42, 0.8458], ["O", 0.5023, 0.7787, 0.5962], ["O", 0.9461, 0.9927, 0.5118], ["O", 0.5727, 0.3107, 0.3995], ["O", 0.1099, 0.5781, 0.3486], ["O", 0.1053, 0.341, 0.3756], ["O", 0.4956, 0.4957, 0.6138], ["Al", 0.1027, 0.1308, 0.4845], ["Al", 0.6725, 0.227, 0.4186], ["Al", 0.7376, 0.8498, 0.746], ["O", 0.9157, 0.3755, 0.6266], ["O", 0.9444, 0.7767, 0.5628], ["Al", 0.8198, 0.8629, 0.5569], ["Al", 0.854, 0.9446, 0.6512], ["O", 0.7246, 0.0841, 0.4647], ["Al", 0.4138, 0.3394, 0.2681], ["Nb", 0.0894, 0.9618, 0.757], ["Al", 0.2275, 0.0338, 0.3158], ["O", 0.1157, 0.5974, 0.5423], ["O", 0.3316, 0.4995, 0.7796], ["Al", 0.1574, 0.4646, 0.5164], ["Al", 0.8512, 0.3193, 0.5606], ["Al", 0.3852, 0.225, 0.7315], ["O", 0.0268, 0.9548, 0.8167], ["O", 0.8712, 0.0801, 0.3344], ["O", 0.5602, 0.0182, 0.6439], ["O", 0.3053, 0.0731, 0.7751], ["Al", 0.2094, 0.5237, 0.3884], ["Al", 0.4745, 0.5568, 0.7413], ["Al", 0.9448, 0.2817, 0.6758], ["Al", 0.5701, 0.6938, 0.6348], ["O", 0.0705, 0.7803, 0.7443], ["O", 0.4832, 0.4144, 0.21], ["O", 0.6858, 0.8255, 0.5069], ["O", 0.6152, 0.0902, 0.369], ["O", 0.0134, 0.681, 0.6474], ["O", 0.3471, 0.1641, 0.2771], ["Nb", 0.3574, 0.3759, 0.5625], ["Al", 0.2108, 0.2822, 0.3485], ["O", 0.1291, 0.4087, 0.6934], ["O", 0.1967, 0.1515, 0.7136], ["O", 0.6417, 0.6777, 0.7588], ["O", 0.4654, 0.405, 0.7154], ["Al", 0.5373, 0.3892, 0.6573], ["O", 0.4758, 0.0712, 0.4473], ["Al", 0.4377, 0.9315, 0.3976], ["O", 0.219, 0.8508, 0.5688], ["O", 0.6408, 0.6175, 0.4018], ["O", 0.9749, 0.4002, 0.9054], ["O", 0.1375, 0.4831, 0.45], ["O", 0.4409, 0.2004, 0.6671], ["O", 0.985, 0.8618, 0.398], ["Al", 0.5153, 0.7948, 0.4922], ["O", 0.8098, 0.6, 0.4745], ["Al", 0.6399, 0.0168, 0.7081], ["O", 0.9855, 0.1321, 0.4351], ["Al", 0.8754, 0.5048, 0.6566], ["Al", 0.4941, 0.8419, 0.2832], ["Al", 0.4367, 0.572, 0.3079], ["O", 0.1884, 0.6484, 0.7352], ["Al", 0.8077, 0.9828, 0.466], ["O", 0.5419, 0.0408, 0.8349], ["O", 0.4011, 0.6626, 0.2566], ["O", 0.3545, 0.315, 0.3913], ["O", 0.8599, 0.3277, 0.403], ["O", 0.0301, 0.9666, 0.6294], ["O", 0.6747, 0.2851, 0.4828], ["Al", 0.9911, 0.3054, 0.4352], ["O", 0.7735, 0.89, 0.4063], ["Al", 0.161, 0.914, 0.4239], ["Al", 0.686, 0.4364, 0.5064], ["Al", 0.4657, 0.0759, 0.7847], ["Al", 0.2623, 0.5328, 0.6515], ["O", 0.8817, 0.4814, 0.7256], ["O", 0.8377, 0.332, 0.3036], ["Al", 0.6269, 0.982, 0.5886], ["Al", 0.5997, 0.1024, 0.5017], ["Al", 0.2085, 0.7653, 0.3425], ["O", 0.7918, 0.9908, 0.5918], ["O", 0.6896, 0.1577, 0.5619], ["O", 0.3741, 0.8863, 0.238], ["O", 0.7482, 0.7618, 0.6179], ["O", 0.5598, 0.2495, 0.7584], ["Al", 0.1299, 0.1393, 0.6526], ["Al", 0.0868, 0.8478, 0.6134], ["Nb", 0.7506, 0.1386, 0.3161], ["O", 0.3034, 0.0385, 0.3758], ["Al", 0.9179, 0.4629, 0.3526], ["O", 0.0506, 0.4617, 0.7964], ["O", 0.3527, 0.6498, 0.512], ["O", 0.6903, 0.9694, 0.7713], ["O", 0.5821, 0.7616, 0.3187], ["O", 0.2503, 0.4752, 0.5862], ["O", 0.6856, 0.8894, 0.6848], ["O", 0.2609, 0.2244, 0.6039], ["Al", 0.0225, 0.6039, 0.768], ["O", 0.7747, 0.3043, 0.8181], ["O", 0.9735, 0.3219, 0.5151], ["O", 0.4936, 0.9239, 0.5308], ["O", 0.8267, 0.4693, 0.5495], ["O", 0.2226, 0.0836, 0.4595], ["O", 0.5371, 0.4774, 0.3111], ["Al", 0.8307, 0.6797, 0.409], ["Al", 0.1867, 0.4926, 0.7564], ["O", 0.4703, 0.9868, 0.7293], ["O", 0.7062, 0.4502, 0.6461], ["Al", 0.4229, 0.0341, 0.6693], ["O", 0.4302, 0.6142, 0.6819], ["Nb", 0.9808, 0.6623, 0.5214], ["Al", 0.3883, 0.1795, 0.4186], ["O", 0.7814, 0.2038, 0.712], ["O", 0.2882, 0.3863, 0.2933], ["O", 0.2409, 0.9186, 0.6626], ["Al", 0.54, 0.4423, 0.3759], ["O", 0.973, 0.1451, 0.6597], ["O", 0.2446, 0.8119, 0.4081], ["O", 0.2115, 0.312, 0.5089], ["O", 0.8543, 0.5707, 0.3688], ["O", 0.077, 0.7882, 0.4742], ["O", 0.5104, 0.393, 0.5229], ["O", 0.1124, 0.0953, 0.3404], ["O", 0.3832, 0.5833, 0.3716], ["O", 0.955, 0.5994, 0.8308], ["Nb", 0.3093, 0.7449, 0.5685], ["Al", 0.1686, 0.7469, 0.6876], ["O", 0.5081, 0.8232, 0.4271], ["Al", 0.5935, 0.7528, 0.3857], ["O", 0.1665, 0.858, 0.2993], ["O", 0.3949, 0.8452, 0.3351], ["H", 0.423, 0.9829, 0.2268], ["H", 0.2895, 0.8761, 0.2571], ["H", 0.327, 0.6212, 0.2321], ["H", 0.5734, 0.4978, 0.212], ["H", 0.6232, 0.1294, 0.8452], ["H", 0.0718, 0.434, 0.913], ["H", 0.9112, 0.6507, 0.8426], ["H", 0.6479, 0.9816, 0.8024]]}, "structure_after_r2scan": {"lattice_angstrom": [[11.0, 0.0, 0.0], [-5.5, 9.526, 0.0], [0.0, 0.0, 26.374]], "sites_fractional": [["Mo", 0.1373, 0.5922, 0.0623], ["S", 0.8027, 0.2566, 0.0035], ["S", 0.8043, 0.2591, 0.122], ["Mo", 0.3038, 0.9252, 0.0627], ["S", 0.9709, 0.5928, 0.0031], ["S", 0.9707, 0.5916, 0.1216], ["Mo", 0.1373, 0.092, 0.0624], ["S", 0.8045, 0.7591, 0.0034], ["S", 0.8038, 0.7584, 0.1218], ["Mo", 0.3048, 0.4253, 0.0627], ["S", 0.9703, 0.0919, 0.0033], ["S", 0.9707, 0.0919, 0.1219], ["Mo", 0.4707, 0.7588, 0.062], ["S", 0.138, 0.4249, 0.0039], ["S", 0.1376, 0.4256, 0.1217], ["Mo", 0.4706, 0.2588, 0.0627], ["S", 0.1375, 0.9253, 0.0034], ["S", 0.1373, 0.9255, 0.1219], ["Mo", 0.6376, 0.5921, 0.0623], ["S", 0.3043, 0.2586, 0.0033], ["S", 0.3035, 0.2581, 0.1217], ["Mo", 0.8039, 0.9254, 0.0627], ["S", 0.4708, 0.5918, 0.003], ["S", 0.471, 0.5933, 0.1212], ["Mo", 0.6373, 0.0918, 0.0631], ["S", 0.3038, 0.7592, 0.003], ["S", 0.3037, 0.7575, 0.1214], ["Mo", 0.8047, 0.4251, 0.0619], ["S", 0.4708, 0.0919, 0.0037], ["S", 0.4703, 0.0922, 0.1221], ["Mo", 0.9708, 0.7587, 0.0626], ["S", 0.6373, 0.4249, 0.003], ["S", 0.6394, 0.4255, 0.1209], ["Mo", 0.9701, 0.2581, 0.0626], ["S", 0.6378, 0.9262, 0.0033], ["S", 0.6367, 0.9243, 0.122], ["O", 0.2541, 0.6996, 0.6398], ["O", 0.6476, 0.033, 0.2664], ["O", 0.9143, 0.9325, 0.7182], ["Al", 0.9537, 0.0214, 0.3757], ["Al", 0.7471, 0.3244, 0.753], ["Al", 0.9249, 0.4255, 0.8464], ["O", 0.5065, 0.7947, 0.5969], ["O", 0.9525, 0.0107, 0.5113], ["O", 0.5803, 0.3293, 0.3988], ["O", 0.1182, 0.5966, 0.3472], ["O", 0.1137, 0.3595, 0.3753], ["O", 0.5011, 0.5131, 0.6149], ["Al", 0.1104, 0.1505, 0.4845], ["Al", 0.68, 0.2454, 0.418], ["Al", 0.7429, 0.8601, 0.7447], ["O", 0.9211, 0.3907, 0.6258], ["O", 0.9552, 0.7946, 0.5622], ["Al", 0.8252, 0.8798, 0.5558], ["Al", 0.8618, 0.9604, 0.6498], ["O", 0.732, 0.1029, 0.4641], ["Al", 0.4185, 0.3579, 0.2672], ["Nb", 0.0939, 0.9755, 0.7549], ["Al", 0.234, 0.0519, 0.3156], ["O", 0.1231, 0.6148, 0.5418], ["O", 0.3349, 0.5124, 0.7797], ["Al", 0.1641, 0.483, 0.5143], ["Al", 0.857, 0.3368, 0.5595], ["Al", 0.3883, 0.2364, 0.7306], ["O", 0.0294, 0.9761, 0.8135], ["O", 0.8781, 0.0995, 0.335], ["O", 0.5642, 0.0319, 0.6431], ["O", 0.3075, 0.0825, 0.7734], ["Al", 0.2171, 0.5425, 0.3872], ["Al", 0.4777, 0.5684, 0.7417], ["Al", 0.9489, 0.2961, 0.6751], ["Al", 0.5813, 0.7208, 0.6379], ["O", 0.0687, 0.7901, 0.7455], ["O", 0.48, 0.4296, 0.2084], ["O", 0.6917, 0.8419, 0.5057], ["O", 0.6228, 0.1093, 0.3681], ["O", 0.017, 0.6949, 0.6477], ["O", 0.3545, 0.1842, 0.2783], ["Nb", 0.3664, 0.4011, 0.5627], ["Al", 0.2183, 0.3003, 0.3478], ["O", 0.1323, 0.4232, 0.6941], ["O", 0.2004, 0.1659, 0.7127], ["O", 0.6472, 0.6879, 0.7577], ["O", 0.4678, 0.4168, 0.7151], ["Al", 0.5403, 0.4021, 0.6568], ["O", 0.4838, 0.0894, 0.4464], ["Al", 0.4451, 0.9506, 0.396], ["O", 0.2324, 0.8684, 0.5713], ["O", 0.6485, 0.6356, 0.4009], ["O", 0.9566, 0.4017, 0.9072], ["O", 0.143, 0.5033, 0.4486], ["O", 0.4436, 0.2126, 0.666], ["O", 0.9926, 0.88, 0.3984], ["Al", 0.5209, 0.811, 0.4909], ["O", 0.8185, 0.6186, 0.4738], ["Al", 0.6423, 0.0267, 0.7066], ["O", 0.9932, 0.1511, 0.435], ["Al", 0.8792, 0.5183, 0.656], ["Al", 0.5035, 0.8614, 0.2817], ["Al", 0.4445, 0.5913, 0.307], ["O", 0.1891, 0.6605, 0.7368], ["Al", 0.8148, 0.0015, 0.4653], ["O", 0.5406, 0.0453, 0.834], ["O", 0.4112, 0.6817, 0.2555], ["O", 0.3619, 0.3334, 0.3905], ["O", 0.867, 0.3457, 0.4019], ["O", 0.0386, 0.9842, 0.6281], ["O", 0.6819, 0.3039, 0.4825], ["Al", 0.9988, 0.3239, 0.4338], ["O", 0.7811, 0.9082, 0.4059], ["Al", 0.1691, 0.9322, 0.4236], ["Al", 0.6929, 0.4552, 0.506], ["Al", 0.4682, 0.0856, 0.7839], ["Al", 0.2683, 0.5492, 0.6533], ["O", 0.885, 0.4909, 0.7249], ["O", 0.8472, 0.3521, 0.3025], ["Al", 0.6321, 0.9996, 0.5873], ["Al", 0.6061, 0.1199, 0.5008], ["Al", 0.2161, 0.7838, 0.341], ["O", 0.796, 0.0066, 0.5912], ["O", 0.6953, 0.1753, 0.5613], ["O", 0.3847, 0.9048, 0.2356], ["O", 0.7554, 0.7782, 0.6162], ["O", 0.5618, 0.259, 0.757], ["Al", 0.1364, 0.157, 0.6514], ["Al", 0.0938, 0.8628, 0.6138], ["Nb", 0.7588, 0.1586, 0.3153], ["O", 0.3115, 0.0572, 0.3757], ["Al", 0.9265, 0.4818, 0.3514], ["O", 0.0531, 0.4745, 0.7986], ["O", 0.3606, 0.6642, 0.5115], ["O", 0.6946, 0.9794, 0.7693], ["O", 0.5904, 0.7813, 0.3183], ["O", 0.2604, 0.5012, 0.5869], ["O", 0.6856, 0.8956, 0.683], ["O", 0.2676, 0.2477, 0.6034], ["Al", 0.0209, 0.6133, 0.7694], ["O", 0.7761, 0.3071, 0.8158], ["O", 0.9796, 0.3412, 0.514], ["O", 0.5016, 0.9397, 0.53], ["O", 0.8334, 0.4874, 0.5491], ["O", 0.2303, 0.1031, 0.4592], ["O", 0.5438, 0.4959, 0.3102], ["Al", 0.8381, 0.6983, 0.4083], ["Al", 0.1885, 0.5057, 0.7582], ["O", 0.4737, 0.997, 0.7284], ["O", 0.7092, 0.4614, 0.6461], ["Al", 0.4258, 0.046, 0.6688], ["O", 0.4366, 0.6311, 0.683], ["Nb", 0.9883, 0.6794, 0.5204], ["Al", 0.3958, 0.1986, 0.4181], ["O", 0.7839, 0.2133, 0.7102], ["O", 0.2947, 0.4056, 0.2931], ["O", 0.2419, 0.9321, 0.6652], ["Al", 0.5469, 0.4603, 0.3749], ["O", 0.978, 0.1601, 0.6588], ["O", 0.2521, 0.8297, 0.4069], ["O", 0.2179, 0.3341, 0.5087], ["O", 0.8635, 0.5894, 0.3687], ["O", 0.0898, 0.8084, 0.4747], ["O", 0.5183, 0.4139, 0.5233], ["O", 0.1192, 0.1134, 0.3407], ["O", 0.3913, 0.602, 0.371], ["O", 0.9426, 0.6012, 0.8305], ["Nb", 0.3159, 0.7564, 0.57], ["Al", 0.17, 0.7593, 0.6892], ["O", 0.5154, 0.842, 0.426], ["Al", 0.601, 0.7713, 0.385], ["O", 0.1717, 0.8766, 0.2992], ["O", 0.4026, 0.8648, 0.3334], ["H", 0.4336, 0.9965, 0.2199], ["H", 0.3011, 0.8985, 0.2532], ["H", 0.3414, 0.642, 0.2293], ["H", 0.5744, 0.5069, 0.2072], ["H", 0.6211, 0.1313, 0.8465], ["H", 0.0487, 0.4348, 0.9207], ["H", 0.8927, 0.6463, 0.8424], ["H", 0.6516, 0.9896, 0.8005]]}, "definitions": "The barrier for holes is the channel's valence edge less the insulator's, and that for electrons is the insulator's conduction edge less the channel's. By our own rule, the glass's valence edge passes over one filled level for every 20 anions, which in oxides usually puts it 0.2 to 0.7 eV under the highest, and with nitrogen can put it further. Its conduction edge passes over up to as many empty levels that are spread over fewer than ten atoms.", "run_times": ["r²SCAN and HSE06 on the channel in our DFT code, 2 runs (3 to 12 atoms): 8 to 30 s each on 16 vCPUs (AMD EPYC, Intel Xeon).", "melt, quench and vibrations of the glass with PET-MAD, 6 runs (120 atoms): 2,654 to 5,078 s each on 4 vCPUs (AMD EPYC).", "r²SCAN relaxation of the glass in our DFT code, 6 runs (120 atoms): 116 to 517 s each on 16 vCPUs (AMD EPYC, Intel Xeon).", "levels of the glass in our DFT code, once with HSE06 and twice with dielectric-dependent PBE0, 6 runs (120 atoms): 138 to 268 s each on 16 vCPUs (AMD EPYC).", "melt and quench of the film with PET-MAD, 16 runs (142 atoms): 1,192 to 1,710 s each on 4 vCPUs (Intel Xeon).", "relaxation of the sheet on the film with PET-MAD and D3, 16 runs (178 atoms): 500 to 867 s each on 4 vCPUs (AMD EPYC).", "r²SCAN+rVV10 relaxation of the stack in our DFT code, 16 runs (178 atoms): 46 to 135 s each on 16 vCPUs (AMD EPYC, Intel Xeon)."]}